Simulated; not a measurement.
{"formula": "NiTeSe", "space_group": "P3m1", "property": "Bader charges", "method": {"name": "r²SCAN+rVV10, with Bader's analysis of the density", "program": "our DFT code", "known_error": "In our tests on over 100 crystals, our DFT code's and VASP's mean charges of an element differed by 0.01 e in the median, and by about 0.3 e at most, in perchlorates, where our DFT code's match a calculation with all the electrons."}, "notes": ["A Bader charge is not an oxidation state: in a salt it's usually smaller, and in an alloy it also counts how the atoms share the space.", "Our own script averages the atoms' charges, and gives any maximum of the density on a bond between two like atoms of a non-metal or metalloid to those atoms.", "Electrons between the atoms, as in an electride, count as an atom's unless the density has a maximum there.", "The values leave out spin–orbit coupling."], "structure": {"cell": {"a": 3.704, "c": 5.085}, "sites": [["Ni", "1a", 0, 0, 0], ["Te", "1b", "1/3", "2/3", 0.2672], ["Se", "1c", "2/3", "1/3", 0.772]], "relaxed_in": "r²SCAN+rVV10", "starting_structure": "a calculated one from the Materials Project"}, "values": {"mean_charges_e": {"Ni": 0.26, "Te": 0.15, "Se": -0.4}, "mean_basin_volumes_Å3": {"Ni": 11.6, "Te": 25.9, "Se": 23.0}}, "ground_state": {"method": "r²SCAN+rVV10", "program": "our DFT code", "energy_above_hull_meV_per_atom": 7, "magnetic_order": "none"}, "run_times": {"this_property": ["Our DFT code, r²SCAN+rVV10 single point with Bader charges (3 atoms, 3,888 k-points): 31 s on 4 vCPUs (AMD EPYC)."]}}